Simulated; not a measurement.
{"formula": "Ca6Sn2O", "space_group": "Fm-3m", "property": "refractive index and optical absorption", "method": {"name": "r²SCAN by independent particles, moved to HSE06's gap, without excitons, local fields, phonons or spin–orbit coupling", "program": "dft", "known_error": "In our tests on 54 crystals with direct gaps over 1.2 eV, it missed the refractive index measured below the gap by 3% on average, while Abbe numbers were about a quarter too high, and absorption near the edge was often only half the measured."}, "caution": "Some of these results are doubtful; see the notes after them.", "structure": {"cell": {"a": 9.831}, "sites": [["Ca", "24e", 0.2442, 0, 0], ["Sn", "8c", 0.25, 0.25, 0.25], ["O", "4a", 0, 0, 0]], "relaxed_in": "r²SCAN", "starting_structure": "a calculated one from the Alexandria database"}, "values": {"refractive_index_at_long_wavelengths": 3.87, "electronic_permittivity": 15.0, "refractive_index_at_589_nm": 3.44, "abbe_number": null, "onset_of_direct_absorption_at_1_per_μm_eV": 0.79, "onset_above_band_gap_eV": 0.14, "onset_of_direct_absorption_at_10_per_μm_eV": 1.13, "direct_absorption_at_589_nm_per_μm": 40, "efficiency_of_an_ideal_solar_cell_0.5_μm_thick_by_direct_absorption_percent": 19.0}, "ground_state": {"method": "r²SCAN", "program": "dft", "energy_above_hull_meV_per_atom": 30, "magnetic_order": "none"}, "notes_on_the_results": {"notes": ["Every transition is moved up by 0.22 eV, which makes the least direct gap 0.79 eV, as in HSE06. The band gap in HSE06 is 0.65 eV, and without phonons nothing is absorbed between the two.", "The transition across r²SCAN's least direct gap, at Γ, is allowed: its Kane energy 2|p|²/m is 4.23 eV, as a mean over polarisations. Several states lie at each end, and the Kane energy is summed over those at one end.", "Up to 8 eV, the mean ε₂, smoothed, has peaks of 14 at 1.7 eV, 17 at 2.7 eV and 10 at 3.7 eV.", "Light of 589 nm lies above the direct gap, so the index there is the real part of a complex one, which we haven't tested and which can change fast with the wavelength. The index rises by 0.0099 from 656 to 486 nm, for an Abbe number of 247.3, which doesn't count, since the crystal absorbs at or near those wavelengths.", "Sunlight (AM1.5G) offers 61.1 mA/cm² above the band gap of 0.65 eV, of which a film 500 nm thick on a mirror, with no reflection at its front, absorbs 55.1 by direct transitions. With only the radiative loss of a perfect absorber with that gap, a film's efficiency would be 19.0%.", "Spin–orbit coupling, which is left out, narrows the least direct gap by 0.11 eV, and may move the onsets by as much.", "The onsets share the error of HSE06's gap. In our tests on 27 semiconductors to which it gave under 1 eV, HSE06 missed the measured gap by 0.2 eV on average.", "The remaining notes are on the crystal's structure and ground state.", "In r²SCAN, a gap as narrow as this crystal's is often half the real one, or less."]}, "run_times": {"this_property": ["HSE06 single point with band energies (9 atoms, 4×4×4 k-mesh, bands at 1 k-point): 15 s on 16 vCPUs (AMD EPYC).", "r²SCAN single point with independent-particle optics, 2 runs (9 atoms, 5×5×5 k-mesh): 10 s (1 k-point for the optics, 45 empty bands) and 56 s (74 empty bands) on 4 vCPUs (AMD EPYC).", "Together these used 8.4 vCPU-minutes."]}}